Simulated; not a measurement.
{"material": "amorphous Si₇₄Al₁₈Y₈ oxide", "family": "silicate glasses and oxynitrides", "design": {"base": "Si", "second": "Y", "second_percent": 8, "third": "Al", "third_percent": 18, "fourth": null, "fourth_percent": 0, "nitrogen": 0}, "nominal_atomic_percent": {"Al": 6.27, "O": 65.16, "Si": 25.78, "Y": 2.79}, "method": "One cell of this glass, which learned potentials quenched from the melt and DFT then relaxed. One cell's values scatter about the glass's. Springs kept the hot anions from pairing. So fast a quench leaves more disorder than a real glass has, and the composition may really crystallise or unmix. VASP then calculated the cells in r²SCAN+rVV10 at one k-point, without spin. A cell counts as relaxed if no force is over 0.15 eV/Å. A learned potential proposes how the ions follow a strain or a field, and directions in which it slides are pinned. That can leave one cell's modulus a fifth too high. The moduli are Voigt's averages, an upper bound. Neighbours are counted within 1.32 times the cation's usual distance to its three nearest anions, and their means are over the cations. The mean bond length averages each kind of bond's median. The formation energy is from the elements' crystals and molecules, whose runs had their own cutoff and k-meshes, with no correction. The electrons' responses are plain r²SCAN's. The spectrum is of independent electrons on a finer mesh, with the empty bands raised by HSE06's shift. Tauc's line is fitted where α is 30,000 to 200,000 per cm, and no gap is given where it ends well below the cells' lowest transitions. The index is at 633 nm, from ε∞ in a finite field, with that spectrum's dispersion.", "check_against_measurements": {"summary": "Against measurements on dense films and bulk glasses of oxides and oxynitrides, this method's mean error, and its root-mean-square error in a change, were: density 1% low and 5% (45 cases); Young's modulus 18% low and 21% (29 cases); index 1% high and 3% (34 cases); dielectric constant κ 3% low and 37% (76 cases); Tauc gap 13% low and 23% (31 cases, and 1 with no value). Over amorphous materials of all sorts, they were 1% high and 2% for 50 bond lengths, and 1% high and 13% for 53 coordination numbers. No formation energy or thermal conductivity was compared.", "properties": {"density": {"bar": "met", "least_change_taken_as_resolved": "12%"}, "Young's modulus": {"bar": "missed, with an error in a change of 21% (23% among films), against a bar of 11% and 64% for predicting no change", "least_change_taken_as_resolved": "26%"}, "refractive index": {"bar": "missed, with an error in a change of 4.1% among films, against a bar of 3.5% and 19% for predicting no change", "least_change_taken_as_resolved": "7%"}, "dielectric constant κ": {"bar": "missed, with an error in a change of 37% (45% among films), against a bar of 15% and 90% for predicting no change", "least_change_taken_as_resolved": "57%"}, "Tauc gap": {"bar": "missed, with an error in a change of 23%, against a bar of 9% and 39% for predicting no change", "least_change_taken_as_resolved": "26%"}, "mean bond length": {"bar": "missed, with an error in a change of 2.7% among films, against a bar of 2% and 22% for predicting no change", "least_change_taken_as_resolved": "4%"}, "mean coordination number": {"bar": "missed, with an error in a change of 13% (15% among films), against a bar of 10% and 69% for predicting no change", "least_change_taken_as_resolved": "17%"}}}, "atoms_in_the_cell": {"Al": 6, "O": 64, "Si": 26, "Y": 2}, "density_g_per_cm3": 2.415, "youngs_modulus_gpa": 66.75, "mean_coordination": 4.118, "mean_bond_length_angstrom": 1.705, "formation_energy_ev_per_atom": -3.041, "bulk_modulus_gpa": 43.844, "shear_modulus_gpa": 26.78, "failures": [], "structure_from_the_learned_potential": {"cubic_cell_side_angstrom": 11.339, "positions_angstrom": {"Al": [[9.767, 9.622, 1.695], [5.367, 11.204, 0.276], [8.921, 8.921, 8.099], [7.478, 5.041, 2.52], [2.237, 10.74, 9.885], [3.989, 9.685, 3.136]], "O": [[8.844, 8.525, 0.689], [8.087, 9.49, 6.776], [0.66, 6.819, 10.585], [8.055, 4.883, 4.189], [1.049, 11.249, 1.926], [1.465, 7.104, 5.349], [4.932, 8.412, 2.526], [10.758, 4.919, 8.264], [10.816, 3.566, 2.4], [4.448, 8.606, 8.338], [2.646, 4.055, 9.07], [4.497, 6.091, 7.814], [5.763, 1.718, 0.452], [4.6, 3.601, 7.237], [8.445, 5.319, 6.891], [11.047, 0.401, 6.68], [6.879, 6.655, 2.535], [2.856, 6.28, 3.367], [5.711, 8.834, 5.966], [6.82, 10.358, 0.023], [8.164, 8.841, 9.682], [10.408, 9.885, 8.528], [4.752, 11.006, 1.91], [3.682, 1.651, 8.628], [6.247, 3.87, 2.024], [4.12, 11.003, 10.178], [6.167, 1.07, 9.365], [2.166, 5.165, 1.182], [4.583, 6.186, 1.317], [10.645, 10.279, 0.234], [4.871, 10.92, 7.482], [3.79, 3.169, 0.97], [1.647, 10.804, 8.267], [6.314, 7.847, 0.226], [10.216, 3.837, 11.012], [8.588, 5.386, 9.632], [8.922, 10.911, 2.382], [10.552, 1.448, 0.774], [6.879, 0.717, 3.494], [0.343, 10.927, 4.346], [2.316, 9.448, 3.324], [2.15, 7.409, 7.811], [3.268, 6.963, 10.063], [0.54, 9.182, 6.552], [6.01, 5.311, 5.79], [9.213, 0.551, 4.792], [11.101, 9.015, 2.611], [5.18, 3.462, 9.798], [3.165, 9.124, 6.134], [7.613, 9.7, 4.272], [7.713, 3.059, 10.523], [4.589, 10.847, 4.338], [8.407, 4.947, 1.013], [1.669, 9.148, 10.405], [1.135, 3.144, 0.329], [7.729, 7.276, 5.353], [4.736, 1.975, 3.034], [2.416, 7.688, 1.099], [11.334, 2.191, 4.648], [9.677, 7.324, 8.254], [3.307, 5.195, 5.636], [1.344, 0.552, 10.776], [1.918, 2.972, 2.835], [0.926, 4.702, 4.449]], "Si": [[10.919, 2.989, 0.888], [0.267, 0.216, 0.555], [7.289, 8.804, 5.573], [10.803, 0.694, 5.095], [8.192, 11.133, 3.771], [6.275, 2.411, 10.312], [3.96, 3.264, 8.69], [2.042, 7.658, 10.875], [5.298, 0.493, 3.317], [3.616, 7.229, 8.506], [0.265, 10.466, 7.523], [2.313, 3.571, 1.388], [8.623, 4.383, 10.9], [1.826, 8.236, 6.428], [3.071, 6.379, 1.796], [5.177, 2.792, 1.719], [9.366, 5.708, 8.179], [4.633, 5.066, 6.556], [2.121, 5.785, 4.711], [7.475, 8.901, 11.156], [0.884, 10.084, 3.074], [4.564, 9.415, 6.914], [7.594, 5.663, 5.513], [4.744, 0.461, 8.807], [5.734, 7.311, 1.678], [0.537, 3.339, 3.661]], "Y": [[10.515, 8.472, 10.313], [0.803, 4.723, 9.808]]}}, "structure_relaxed_by_dft": {"cubic_cell_side_angstrom": 11.291, "positions_angstrom": {"Al": [[9.719, 9.558, 1.695], [5.32, 11.154, 0.288], [8.871, 8.918, 8.069], [7.473, 5.031, 2.501], [2.244, 10.684, 9.844], [3.964, 9.652, 3.134]], "O": [[8.79, 8.471, 0.684], [8.044, 9.472, 6.734], [0.651, 6.773, 10.54], [8.062, 4.846, 4.155], [1.014, 11.208, 1.965], [1.426, 7.077, 5.335], [4.906, 8.393, 2.498], [10.714, 4.915, 8.187], [10.766, 3.542, 2.367], [4.441, 8.569, 8.311], [2.667, 4.058, 8.994], [4.521, 6.059, 7.779], [5.736, 1.704, 0.455], [4.636, 3.569, 7.187], [8.379, 5.302, 6.859], [10.965, 0.427, 6.691], [6.848, 6.634, 2.542], [2.874, 6.27, 3.39], [5.681, 8.775, 5.912], [6.774, 10.309, 0.071], [8.087, 8.819, 9.631], [10.352, 9.865, 8.527], [4.678, 10.98, 1.912], [3.692, 1.64, 8.589], [6.254, 3.853, 2.002], [4.118, 10.943, 10.134], [6.173, 1.054, 9.327], [2.124, 5.146, 1.217], [4.552, 6.14, 1.322], [10.622, 10.195, 0.244], [4.876, 10.868, 7.435], [3.783, 3.176, 0.949], [1.647, 10.781, 8.234], [6.267, 7.783, 0.207], [10.183, 3.832, 10.936], [8.546, 5.381, 9.573], [8.9, 10.885, 2.347], [10.499, 1.431, 0.733], [6.834, 0.724, 3.453], [0.332, 10.865, 4.387], [2.299, 9.398, 3.345], [2.151, 7.353, 7.791], [3.273, 6.909, 10.037], [0.513, 9.141, 6.562], [5.974, 5.308, 5.697], [9.152, 0.562, 4.772], [11.027, 8.964, 2.647], [5.186, 3.451, 9.755], [3.138, 9.082, 6.12], [7.584, 9.661, 4.221], [7.709, 3.038, 10.492], [4.56, 10.811, 4.344], [8.387, 4.971, 0.993], [1.678, 9.096, 10.337], [1.143, 3.119, 0.297], [7.722, 7.251, 5.304], [4.696, 2.001, 3.035], [2.397, 7.666, 1.106], [11.278, 2.182, 4.633], [9.622, 7.318, 8.208], [3.266, 5.158, 5.646], [1.382, 0.532, 10.772], [1.908, 2.927, 2.816], [0.917, 4.683, 4.411]], "Si": [[10.876, 2.97, 0.852], [0.271, 0.196, 0.567], [7.264, 8.769, 5.525], [10.739, 0.701, 5.1], [8.153, 11.102, 3.729], [6.273, 2.394, 10.274], [3.978, 3.251, 8.638], [2.035, 7.611, 10.83], [5.248, 0.514, 3.314], [3.625, 7.179, 8.48], [0.251, 10.441, 7.519], [2.3, 3.551, 1.375], [8.598, 4.381, 10.84], [1.798, 8.195, 6.422], [3.043, 6.357, 1.812], [5.16, 2.795, 1.709], [9.321, 5.703, 8.121], [4.629, 5.038, 6.512], [2.102, 5.762, 4.706], [7.42, 8.855, 11.111], [0.862, 10.031, 3.106], [4.549, 9.366, 6.876], [7.569, 5.641, 5.461], [4.751, 0.45, 8.764], [5.698, 7.269, 1.67], [0.529, 3.316, 3.633]], "Y": [[10.445, 8.4, 10.271], [0.815, 4.692, 9.709]]}}, "run_times": ["melt and quench on the learned potential PET-MAD-S 1.6 (with VASP's single points, to correct its pressure), 6 runs (98 to 103 atoms): 6,265 to 9,932 s each on 4 vCPUs (AMD EPYC).", "r²SCAN+rVV10 relaxation in VASP, 6 runs (98 to 103 atoms): 278 to 774 s each on 16 vCPUs (AMD EPYC, Intel Xeon).", "r²SCAN response to a field in VASP, 4 runs (98 to 103 atoms): 1,264 to 2,246 s each on 16 vCPUs (AMD EPYC).", "r²SCAN+rVV10 force constants in VASP, 4 runs (98 to 103 atoms): 539 to 786 s each on 16 vCPUs (AMD EPYC).", "r²SCAN+rVV10 elastic constants in VASP, 6 runs (98 to 103 atoms): 740 to 5,887 s each on 16 vCPUs (AMD EPYC, Intel Xeon).", "HSE06 levels in VASP, 4 runs (98 to 103 atoms): 130 to 358 s each on 16 vCPUs (AMD EPYC, Intel Xeon).", "r²SCAN optical spectrum in VASP, 4 runs (98 to 103 atoms): 445 to 711 s each on 16 vCPUs (AMD EPYC, Intel Xeon).", "r²SCAN response to a field in VASP (again, by damped steps, as the Born charges had missed their sum rule), 2 runs (98 to 103 atoms): 1,282 to 2,387 s each on 16 vCPUs (AMD EPYC, Intel Xeon)."]}